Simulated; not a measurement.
{"formula": "Ca3(BH4)3(BO3)", "space_group": "Cmc2_1", "property": "dielectric response", "method": {"name": "r²SCAN perturbation theory, at 0 K", "program": "dft"}, "notes": ["Any group that turns in the real crystal, and would add to the static permittivity, is held here in one orientation.", "The indices and the reflectance, at normal incidence, hold well below the gap and above the vibrations, and the polarisability is by Clausius and Mossotti's relation. A single permittivity is a mean over directions, and the single index and the reflectance follow from the mean electronic permittivity. The principal indices are listed lowest first, and the birefringence is their spread.", "Tensors have x along a and y in the plane of a and b, and a Born tensor is that of the atom at its site's listed position, with a row for each direction of the field. An element's sites are numbered in the structure's order.", "The listed frequencies are harmonic, at Γ and transverse, with each degenerate set given once. Stability away from Γ wasn't calculated.", "The static permittivity is for a cell that keeps its shape, so it leaves out any part from a piezoelectric strain.", "The remaining notes are on the crystal's structure and ground state.", "The gap in r²SCAN is typically 20 to 30% too narrow, by our tests."], "values": {"static_permittivity": 7.72, "electronic_permittivity": 2.85, "ionic_permittivity": 4.87, "refractive_index": 1.69, "principal_refractive_indices": [1.68, 1.69, 1.698], "birefringence": 0.018, "reflectance_below_the_gap": 0.066, "electronic_polarisability_Å3_per_formula_unit": 19.1, "static_permittivity_tensor": [[7.72, 0, 0], [0, 8.31, 0], [0, 0, 7.14]], "electronic_permittivity_tensor": [[2.88, 0, 0], [0, 2.82, 0], [0, 0, 2.86]], "born_charges_e": [{"site": "Ca1", "mean": 2.4, "tensor": [[2.42, 0, 0], [0, 2.08, 0.02], [0, 0.16, 2.69]]}, {"site": "Ca2", "mean": 2.38, "tensor": [[2.39, 0.19, 0.1], [0.18, 2.47, 0.05], [0.04, 0.02, 2.28]]}, {"site": "H1", "mean": -0.36, "tensor": [[-0.32, 0, 0], [0, -0.56, 0.15], [0, 0.13, -0.2]]}, {"site": "H2", "mean": -0.32, "tensor": [[-0.25, 0, 0], [0, -0.42, 0.2], [0, 0.18, -0.28]]}, {"site": "H3", "mean": -0.32, "tensor": [[-0.5, 0.04, 0.19], [0.03, -0.28, -0.02], [0.15, -0.02, -0.19]]}, {"site": "H4", "mean": -0.33, "tensor": [[-0.34, -0.01, -0.2], [-0.05, -0.13, 0.01], [-0.2, 0.03, -0.53]]}, {"site": "H5", "mean": -0.34, "tensor": [[-0.5, 0.03, -0.12], [-0.02, -0.19, 0.04], [-0.14, 0.07, -0.32]]}, {"site": "H6", "mean": -0.36, "tensor": [[-0.25, -0.14, 0.05], [-0.15, -0.37, 0.15], [0.06, 0.13, -0.45]]}, {"site": "H7", "mean": -0.32, "tensor": [[-0.22, -0.15, -0.01], [-0.15, -0.41, -0.13], [0, -0.17, -0.32]]}, {"site": "B1", "mean": 1.92, "tensor": [[2.65, 0, 0], [0, 1.43, 1.06], [0, 1.06, 1.69]]}, {"site": "B2", "mean": 0.18, "tensor": [[0.12, 0, 0], [0, 0.24, 0.02], [0, -0.04, 0.18]]}, {"site": "B3", "mean": 0.2, "tensor": [[0.21, -0.04, -0.04], [0.03, 0.17, -0.06], [-0.01, 0.01, 0.21]]}, {"site": "O1", "mean": -1.9, "tensor": [[-1.75, 0, 0], [0, -1.75, 0.43], [0, 0.4, -2.21]]}, {"site": "O2", "mean": -1.88, "tensor": [[-2.22, -0.33, -0.09], [-0.31, -1.78, -0.18], [-0.14, -0.21, -1.63]]}], "infrared_active_frequencies_cm-1": [71, 95, 98, 130, 143, 151, 153, 154, 163, 166, 169, 176, 188, 191, 200, 208, 212, 224, 232, 236, 255, 256, 263, 269, 270, 278, 286, 299, 299, 303, 309, 317, 333, 335, 336, 351, 359, 368, 371, 374, 412, 418, 420, 463, 489, 499, 500, 608, 612, 614, 767, 773, 930, 932, 1084, 1084, 1084, 1088, 1088, 1148, 1148, 1153, 1155, 1161, 1162, 1172, 1186, 1196, 1214, 1223, 1223, 1231, 1232, 1269, 1277, 1295, 1331, 1334, 1339, 1339, 2362, 2363, 2364, 2372, 2374, 2402, 2406, 2412, 2422, 2423, 2446, 2455, 2455, 2457, 2461, 2471, 2475, 2491, 2495], "permittivity_that_each_adds": [0.0, 0.0, 0.15, 0.01, 0.04, 0.0, 0.4, 0.54, 0.14, 0.53, 0.04, 0.02, 0.55, 0.44, 0.02, 0.04, 0.0, 0.08, 0.0, 0.0, 0.02, 0.03, 0.18, 0.0, 0.29, 0.24, 0.06, 0.14, 0.14, 0.02, 0.0, 0.0, 0.28, 0.03, 0.11, 0.01, 0.0, 0.02, 0.0, 0.0, 0.0, 0.01, 0.0, 0.0, 0.0, 0.01, 0.0, 0.0, 0.0, 0.01, 0.01, 0.02, 0.0, 0.0, 0.0, 0.0, 0.0, 0.0, 0.0, 0.0, 0.0, 0.0, 0.0, 0.01, 0.01, 0.01, 0.02, 0.0, 0.0, 0.0, 0.0, 0.0, 0.0, 0.03, 0.05, 0.02, 0.0, 0.0, 0.0, 0.0, 0.0, 0.0, 0.0, 0.0, 0.0, 0.0, 0.01, 0.0, 0.0, 0.01, 0.01, 0.01, 0.0, 0.0, 0.0, 0.0, 0.0, 0.0, 0.0], "other_optical_frequencies_cm-1": [70, 117, 132, 168, 202, 212, 222, 256, 264, 288, 325, 351, 386, 414, 463, 489, 613, 1084, 1153, 1155, 1170, 1214, 1278, 1329, 1336, 2363, 2401, 2447, 2454, 2473], "highest_polar_longitudinal_frequency_cm-1": 2496}, "structure": {"cell": {"a": 8.937, "b": 7.999, "c": 11.748}, "sites": [["Ca", "4a", 0, 0.0793, 0], ["Ca", "8b", 0.2318, 0.2217, 0.2684], ["H", "4a", 0, 0.3508, 0.7928], ["H", "4a", 0, 0.4105, 0.3339], ["H", "8b", 0.1088, 0.4879, 0.1932], ["H", "8b", 0.1245, 0.2405, 0.4523], ["H", "8b", 0.1623, 0.3356, 0.979], ["H", "8b", 0.1799, 0.1238, 0.5945], ["H", "8b", 0.2442, 0.3575, 0.5643], ["B", "4a", 0, -0.001, 0.7758], ["B", "4a", 0, 0.4931, 0.754], ["B", "8b", 0.2235, 0.2213, 0.5216], ["O", "4a", 0, 0.1233, 0.1932], ["O", "8b", 0.1329, 0.0485, 0.8241]], "relaxed_in": "r²SCAN", "starting_structure": "a calculated one from the Materials Project"}, "ground_state": {"method": "r²SCAN", "program": "dft", "energy_above_hull_meV_per_atom": 0, "magnetic_order": "none"}, "notes_on_the_results": {"notes": ["Of the 4.87 that the ions add to the mean permittivity, 0.55 comes from the vibration at 188 cm⁻¹ (kinetic energy 70% Ca, 13% B and 10% O), 0.54 from that at 154 cm⁻¹ (69% Ca and 19% O) and 0.53 from that at 166 cm⁻¹ (57% B, 23% H and 17% Ca). The lowest vibration that adds 0.1 or more is at 98 cm⁻¹ (91% Ca), and adds 0.15. The polar vibrations' mean frequency, weighted by what each adds and taken over inverse squares, is 190 cm⁻¹.", "The lowest optical vibration's kinetic energy is 64% Ca, 21% O and 11% B, and the highest one's 91% H."], "on_the_method": {"known_error": "In our tests against measurements, in r²SCAN, electronic permittivities of main-group and closed-shell compounds were typically 4% too high (65 crystals), and static ones under 20 were 4% off (85, mostly measured at room temperature), but no tested crystal was molecular or hydrogen-bonded."}}, "run_times": {"this_property": ["r²SCAN DFPT Γ-point phonons, permittivity and Born charges with their ground state (44 atoms, 32 k-points, further k-points of its own for the field's response): 98 s on 16 vCPUs (AMD EPYC)."]}}